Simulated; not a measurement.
{"fragment": "cyclo[CH2CH2CH2CH2CH]", "formula": "C5H9", "face": "C54-TiSi₂(111)", "about": "Part of a network of reactions for the thermal atomic layer deposition of TiSi2 on itself. The slab was cut from the crystal at rev-vdW-DF2's lattice (a = 4.805, b = 8.267, c = 8.541 Å), and is 6.9 Å thick, with its lowest 42% of atoms held and Si outermost. In rev-vdW-DF2 it had the lowest surface energy of 26 endings of 9 low-index faces that aren't polar, each in its smallest cell, at chemical potentials midway between those of the film's equilibria with its two neighbouring solids. In rev-vdW-DF2's tests of this slab with Cl, CO and an adatom, a finer k-mesh than the energies' moved an energy of adsorption by up to 0.01 eV (1.1%), a wider cell (where the site was the same) by 0.006 eV (0.5%), and more held layers by 0.04 eV (3.5%), where the percentages are of those energies' mean size. The film is taken to be this form of the crystal, though it may grow in another, or be amorphous.", "method": "Plane-wave PAW DFT. rev-vdW-DF2 made the structures and vibrations, from starts that learned potentials proposed, and r²SCAN+rVV10, optB88-vdW and RPBE are single points on those structures. optB88-vdW is close kin to rev-vdW-DF2, so their agreement shows little, and RPBE has no dispersion, so it binds large fragments too weakly. A star marks what is adsorbed. Each fragment is alone in its cell on a clean face, where a film that grows is crowded and rough. Energies are electronic, with no zero-point energy unless they say so. The slab is Ti24Si48, with its lowest 30 atoms held, in a cell of 1.36 nm² by 25 Å, with a dipole correction. Its k-mesh is 2×2 shifted for structures and 3×3 for energies, which are extrapolated from a Gaussian smearing of 0.2 eV. Each energy had a search for lower electronic states. rev-vdW-DF2's also tested for a magnet, and the other methods have spin only where it found one. Free molecules and solids were relaxed in rev-vdW-DF2 too, in cells and meshes of their own, and each method has one cutoff for them and the slab. Atoms count as bonded within 1.22 times the sum of their covalent radii plus 0.1 Å, and hollows of different stacking aren't told apart. Wavenumbers are with the slab held still, so by the reduced mass the stretch of a bond to one of its atoms is too low, by up to about half where that atom is much the lighter.", "search": "The learned potential PET-MAD relaxed 112 starts, which were made by docking it at random sites. It then tried 96 changes to the lowest. Another learned potential relaxed 144 more starts. DFT relaxed 5 of the proposed structures.", "known_errors": ["Against 9 binding energies of H, O and small molecules on Ru, Rh and Ir, derived from measurements, the mean absolute error was 0.33 eV (29% of the mean size) in rev-vdW-DF2, 0.49 (43%) in r²SCAN+rVV10, 0.33 (29%) in optB88-vdW and 0.29 (25%) in RPBE. In rev-vdW-DF2, all of them were too strong. RPBE's error is mostly that of NH₃ and two alkanes, which it binds too weakly or not at all. In rev-vdW-DF2, 7 differences between them of over 0.2 eV (0.61 on average) were 25% off, and 100% had the right sign. So rev-vdW-DF2 missed our pass mark (0.2 eV and 25%, with differences under 50% off and 85% right in sign). Trends between faces are barely tested. No measured case had a halogen, a precursor or a large ligand, or was on Mo or a compound.", "A random 75 early fragments were searched again, about three times as hard and from another seed. In rev-vdW-DF2 that found a state over 0.1 eV lower (3% of a mean formation energy) in 6 of them, by at most 0.8 eV. The larger ones among them had had about 50 to 65 starts on PET-MAD, where later ones have 112."], "formation_energy_eV": {"reaction": "5 CH4(g) → cyclo[CH2CH2CH2CH2CH]* + 5.5 H2(g)", "rev-vdW-DF2": 3.38, "r²SCAN+rVV10": 3.84, "optB88-vdW": 3.38, "RPBE": 4.83, "range": "1.45 eV, 38% of their mean size (0.46 eV without RPBE)", "signs": "agree"}, "in_rev-vdW-DF2": {"bonded": "C to 1 Si; H to 1 Ti", "bonds_to_the_slab_Å": {"C1–Si(s)": [1.92], "H2–Ti(s)": [2.13]}, "own_bonds_Å": {"C1–C3": 1.56, "C3–C6": 1.53, "C6–C9": 1.53, "C1–C12": 1.55, "C9–C12": 1.54}, "bader_charge_e": -0.64, "bader_charges_e": {"C1": -0.68, "C3": 0.03, "C6": 0.04, "C9": 0.04, "C12": 0.03}, "work_function_eV": {"clean": 4.68, "with_it": 4.27}, "d_band_centre_of_the_bonded_atoms_when_clean_eV": 1.13, "largest_move_of_a_slab_atom_Å": 0.22, "poses_and_their_eV_above_it_on_the_structures_mesh": [["C to 1 Si; H to 1 Ti", 0.0], ["C to 1 Si", 0.02], ["C to 1 Si", 0.08]], "structure_Å": "C1 0.00 0.00 1.49; H2 0.75 0.78 1.15; C3 0.77 -0.96 2.45; H4 0.96 -1.96 2.02; H5 1.76 -0.53 2.69; C6 -0.11 -1.01 3.71; H7 0.45 -1.31 4.60; H8 -0.93 -1.73 3.56; C9 -0.69 0.41 3.79; H10 -1.54 0.50 4.49; H11 0.10 1.11 4.14; C12 -1.08 0.73 2.34; H13 -2.08 0.33 2.13; H14 -1.11 1.80 2.12; Si(s) -0.73 -1.02 0.03; Ti(s) 0.86 0.83 -0.98"}, "run_times": ["a search for a fragment's poses with the learned potential PET-MAD (86 atoms): 630 s on 16 vCPUs (AMD EPYC).", "relaxations with a learned potential, and not DFT (86 atoms): 19 s on one shared H100.", "rev-vdW-DF2 relaxation of a slab, 6 runs (72 to 86 atoms): 25 to 363 s each on 16 vCPUs (AMD EPYC).", "rev-vdW-DF2 single point on a slab, with a search for lower electronic states, 3 runs (72 to 86 atoms): 14 to 272 s each on 16 vCPUs (AMD EPYC).", "r²SCAN+rVV10 single point on a slab, with a search for lower electronic states, 2 runs (72 to 86 atoms): 85 to 105 s each on 16 vCPUs (AMD EPYC).", "optB88-vdW single point on a slab, with a search for lower electronic states, 2 runs (72 to 86 atoms): 27 to 83 s each on 16 vCPUs (AMD EPYC).", "RPBE single point on a slab, with a search for lower electronic states, 2 runs (72 to 86 atoms): 19 to 36 s each on 16 vCPUs (AMD EPYC).", "rev-vdW-DF2 force constants of an adsorbate by finite differences in the DFT code, 3 runs (86 atoms): 344 to 566 s each on 16 vCPUs (AMD EPYC)."]}